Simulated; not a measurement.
{"formula": "BaTeO3", "space_group": "P2_1", "property": "band gap", "method": {"name": "HSE06, without phonons or spin–orbit coupling, but for the values that name the coupling", "program": "dft", "known_error": "In our tests on crystals other than halides to which it gave 4 to 6 eV, HSE06 missed 14 measured band gaps by 0.4 eV on average, nearly always too narrow, and 28 edges of absorption by as much, either way."}, "notes": ["HSE06's band edges were sought on its k-mesh, at points where the ground state's bands lie at or near their edges, and where its own levels pointed to a narrower gap. So a place that symmetry doesn't fix is usually taken from those bands, and is only rough.", "The change that spin–orbit coupling makes to the gap is from HSE06 made self-consistent with it.", "Coordinates of k are in the reciprocal axes of the conventional cell."], "structure": {"cell": {"a": 9.607, "b": 6.196, "c": 12.447, "beta": 108.26}, "sites": [["Ba", "2a", 0.0057, 0.0025, 0.3658], ["Ba", "2a", 0.0181, 0.5337, 0.1185], ["Ba", "2a", 0.3044, 0.5, 0.4511], ["Te", "2a", 0.219, 0.0044, 0.6649], ["Te", "2a", 0.2793, 0.5933, 0.957], ["Te", "2a", 0.3268, 0.0354, 0.2577], ["O", "2a", 0.0355, 0.057, 0.6819], ["O", "2a", 0.1563, 0.3624, 0.9583], ["O", "2a", 0.1706, 0.7772, 0.5611], ["O", "2a", 0.1821, 0.2382, 0.2559], ["O", "2a", 0.1906, 0.7906, 0.0279], ["O", "2a", 0.1945, 0.2275, 0.5573], ["O", "2a", 0.1995, 0.6849, 0.8078], ["O", "2a", 0.228, 0.7968, 0.2902], ["O", "2a", 0.447, 0.1061, 0.4032]], "relaxed_in": "r²SCAN", "starting_structure": "a calculated one from the Alexandria database"}, "values": {"band_gap_eV": 4.98, "gap_type": "indirect", "valence_top_at": "zone-boundary point k = (0, 0, 0.5)", "conduction_bottom_at": "near k = (0.48, 0.44, −0.49)", "least_direct_gap_eV": 5.09, "least_direct_gap_at": "near k = (0.5, 0.33, −0.5)", "band_gap_with_spin_orbit_eV": 4.95, "least_direct_gap_with_spin_orbit_eV": 5.06}, "measured": ["Measured on BaTeO3 (P21/m): band gap 3.7 eV (powder, diffuse reflectance).", "Measured on BaTeO3 (P21/m): optical gap 3.8 eV (from a Tauc plot for direct transitions, at an unstated temperature, by diffuse reflectance, on a powder).", "Measured on BaTeO3 (P21/m): smallest direct gap 3.8 eV (powder, diffuse reflectance)."], "ground_state": {"method": "r²SCAN", "program": "dft", "energy_above_hull_meV_per_atom": 21, "band_gap_eV": 4.15, "band_gap_with_spin_orbit_eV": 4.13, "magnetic_order": "none"}, "notes_on_the_results": {"notes": ["The remaining notes are on the crystal's structure and ground state.", "The crystal lies 21 meV per atom above another structure of this formula, a measured one (COD 1524714) in space group P2_1/m."]}, "run_times": {"this_property": ["HSE06 single point with band energies (30 atoms, 12 k-points, bands at 8 k-points): 37 s on 32 vCPUs (AMD EPYC).", "HSE06 single point with band energies (30 atoms, 9 k-points, bands at 3 k-points): 32 s on 16 vCPUs (AMD EPYC).", "HSE06+SOC single point with band energies (30 atoms, 9 k-points, bands at 3 k-points): 2.9 min on 32 vCPUs (AMD EPYC).", "Together these used 2.0 vCPU-hours."]}}